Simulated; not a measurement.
{"formula": "Am5V2O12", "space_group": "C2/m", "property": "Bader charges", "method": {"name": "r²SCAN+U (U = 1 eV on V), with Bader's analysis of the density", "program": "our DFT code", "known_error": "In our tests on over 100 crystals, our DFT code's and VASP's mean charges of an element differed by 0.01 e in the median, and by about 0.3 e at most, in perchlorates, where our DFT code's match a calculation with all the electrons."}, "notes": ["Sites are numbered by element in the order of the structure's list, and are given only where an element's atoms differ by 0.05 e or more.", "A Bader charge is not an oxidation state: in a salt it's usually smaller, and in an alloy it also counts how the atoms share the space.", "Our own script averages the atoms' charges, and gives any maximum of the density on a bond between two like atoms of a non-metal or metalloid to those atoms.", "Electrons between the atoms, as in an electride, count as an atom's unless the density has a maximum there.", "The values leave out spin–orbit coupling.", "The remaining notes are on the crystal's structure and ground state.", "Nearly all the compounds of Am from which the hull is built are copies of like elements' compounds, so a missing competing phase is likelier than usual.", "A partly filled 5f shell has several states in r²SCAN, and a calculation can end in one that is up to 0.1 eV per atom above the lowest, with another gap and another ranking of the magnetic orders. In our tests against measurement, r²SCAN bound trivalent americium too weakly, by about 0.8 eV for each Am atom, and tetravalent by 0.4. So it can make americium divalent where it really isn't.", "The ground state's moments on americium are the spins alone, without the orbital moments that spin–orbit coupling brings. In trivalent americium, the usual kind, the orbital moment cancels the spin, so americium may really have no moment.", "r²SCAN puts the filled 5f levels of americium too high and the empty ones too low, which can close a gap, and then makes its magnetic order unreliable.", "r²SCAN+U can choose the wrong magnetic order, or give one to a crystal that really has none."], "caution": "The crystal's structure or ground state is in some doubt; see the notes after the results.", "values": {"mean_charges_e": {"Am": 2.17, "V": 2.16, "O": -1.26}, "charges_of_unlike_sites_e": {"O1": -1.21, "O2": -1.28, "O3": -1.31, "O4": -1.24}, "mean_basin_volumes_Å3": {"Am": 17.3, "V": 6.9, "O": 13.3}}, "structure": {"cell": {"a": 12.408, "b": 5.866, "c": 7.476, "beta": 107.4}, "sites": [["Am", "2a", 0, 0, 0], ["Am", "4i", 0.3136, 0, 0.1479], ["Am", "4i", 0.3127, 0, 0.6652], ["V", "4h", 0, 0.2326, 0.5], ["O", "4i", 0.0004, 0, 0.6796], ["O", "4i", 0.4993, 0, 0.6799], ["O", "8j", 0.1547, 0.2504, 0.0771], ["O", "8j", 0.1582, 0.2643, 0.579]], "relaxed_in": "r²SCAN+U (U = 1 eV on V)", "starting_structure": "a guess, made by putting other elements into another crystal's structure, with its cell estimated from like compounds, by learned potentials and a fit to DFT's volumes"}, "ground_state": {"method": "r²SCAN+U", "program": "our DFT code", "energy_above_hull_meV_per_atom": 13, "magnetic_order": "ferrimagnetic", "kind_of_order_is_decided_in_this_method": false}, "notes_on_the_results": {"notes": ["The remaining notes are on the crystal's structure and ground state.", "The magnetic order is undecided, since the lowest states are too close to rank with confidence.", "The crystal comes out as a metal with its U, which suits insulators: a U favours moments, and an order of charges or orbitals that would open a gap can be missed.", "Spin–orbit coupling takes the ground state's density of states at the Fermi level from 0.46 to 0.59 per eV per atom."]}, "run_times": {"this_property": ["Our DFT code, r²SCAN+U single point with Bader charges (19 atoms, 384 k-points, spin-polarised): 5.8 min on 16 vCPUs (Intel Xeon)."]}}